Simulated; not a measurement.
{"formula": "MnVF5", "space_group": "C2/c", "property": "relaxed structure and formation energy", "method": {"name": "r²SCAN+U (U = 1.7 eV on Mn and 1 eV on V)", "program": "dft", "known_error": "On oxides and halides with a U in our tests, it missed measured formation enthalpies by 0.03 eV per atom and volumes by 1% on average. Its competing phases and elements may have used any of our builds. Put on one zero, their energies agreed within 0.13 meV per atom in nine of ten, but about one magnetic run in fifty ended in another state."}, "notes": ["A learned potential took the relaxation's first steps, and DFT finished it. No distortion of lower symmetry was looked for, except any that an order of spins or orbitals brings, so the crystal may be unstable against one.", "The hull is built from a list of measured and predicted phases of these elements, in the same method. Most of those were relaxed by a learned potential and then loosely by DFT, which in a few left the potential's cell as it was.", "The energies of the metals with a U, and of O₂, F₂ and Cl₂, each have a shift that is fitted to measured formation enthalpies.", "In our tests on fluorides of Cr and Co, the method favoured the metal's higher valence by about 0.2 eV per metal atom, which bears on the energy above the hull.", "A label such as F1 counts that element's sites, in the structure's order.", "The formation energy is relative to Mn's fitted energy, V's fitted energy and F₂'s fitted energy.", "Our list of phases has no other structure of this formula, so none was compared.", "In our tests on five chlorides and bromides, the gap in r²SCAN with a U was up to 1.5 eV too narrow. We have tested no fluoride, whose gap may be several eV too narrow.", "r²SCAN+U can choose the wrong magnetic order, or give one to a crystal that really has none."], "caution": "Some of these results are doubtful; see the notes after them.", "structure": {"cell": {"a": 8.726, "b": 6.284, "c": 7.536, "beta": 115.94}, "sites": [["Mn", "4e", 0, 0.4613, 0.25], ["V", "4a", 0, 0, 0], ["F", "4e", 0, 0.1075, 0.25], ["F", "8f", 0.0199, 0.2995, 0.9612], ["F", "8f", 0.2404, 0.0318, 0.6297]], "relaxed_in": "r²SCAN+U (U = 1.7 eV on Mn and 1 eV on V)", "before_relaxation": {"source": "a calculated one from the Alexandria database", "space_group": "C2/c", "cell": {"a": 8.862, "b": 6.397, "c": 7.666, "beta": 115.95}, "sites": [["Mn", "4e", 0, 0.4633, 0.25], ["V", "4a", 0, 0, 0], ["F", "4e", 0, 0.1091, 0.25], ["F", "8f", 0.0178, 0.2998, 0.9599], ["F", "8f", 0.2413, 0.0295, 0.6288]]}}, "values": {"formation_energy_eV_per_atom": -3.084, "energy_above_hull_meV_per_atom": 6, "band_gap_eV": 1.66, "gap_is_direct": true, "least_direct_gap_eV": 1.66, "density_g_per_cm3": 3.59, "volume_Å3_per_atom": 13.27, "magnetic_order": "ferromagnetic", "kind_of_order_is_decided_in_this_method": true, "net_moment_μB_per_formula_unit": 7.0, "dimensions_of_bonding": 3, "is_polar": false, "nearest_neighbours_Å": {"V–F": 1.9, "Mn–F": 2.04}, "neighbours": {"Mn": "7 F at 2.04 to 2.48 Å [distorted MnF₇ pentagonal bipyramid]", "V": "6 F (2 at 1.90, 2 at 1.92 and 2 at 2.00 Å) [VF₆ octahedron, angles 81 to 99°]", "F1": "2 V at 2.00 Å (141° apart) and 1 Mn at 2.22 Å", "F2": "1 V at 1.92 Å and 2 Mn at 2.14 and 2.48 Å", "F3": "1 V at 1.90 Å and 1 Mn at 2.04 Å (V–F–Mn 174°)"}, "shortest_distances_of_other_pairs_Å": {"Mn–V": 3.46, "V–V": 3.77, "Mn–Mn": 3.8}, "lowest_mixture_of_other_formulas": [{"formula": "VF3", "space_group": "R-3c", "share_of_atoms": 0.571, "formation_energy_eV_per_atom": -3.192}, {"formula": "MnF2", "space_group": "P4_2/mnm", "share_of_atoms": 0.429, "formation_energy_eV_per_atom": -2.953, "structure_is_from": "the Materials Project"}], "energy_above_that_mixture_meV_per_atom": 6}, "notes_on_the_results": {"notes": ["Through its 7 F, Mn shares edges with 2 Mn and 2 V, and corners with 4 V. Through its 6 F, V shares edges with 2 Mn, and corners with 4 Mn and 2 V (V–F–V 141°).", "The relaxed crystal is itself among the listed phases, one built by analogy.", "Occupations of the d shells' natural orbitals, out of 1 for each spin, with U = 1.7 eV on Mn and 1 eV on V: Mn, majority 1.00 × 3, 0.99, 0.98 and minority 0.07, 0.04, 0.03, 0.02 × 2; V, majority 0.99 × 2, 0.24, 0.17, 0.13 and minority 0.18, 0.15, 0.10, 0.07, 0.06.", "The electrons with a U may settle in several states, and this is the lowest that a search found in this cell.", "The band gap is direct, at the zone-boundary point k = (0.5, 0.5, 0). Both edges of the gap belong to the majority spin. The valence bands are as high at a point near k = (0.5, 0, 0), to within 0.01 eV. Here k is in the reciprocal axes of the conventional cell."]}, "run_times": {"relaxation_and_ground_state": ["The learned potential PET-OMat, first guess at the structure, which DFT may not use (14 atoms): 9 s on 4 vCPUs (Intel Xeon).", "r²SCAN+U single point, 11 runs (14 atoms, spin-polarised): from 9 s to 18 s (both of those: 45 k-points, light settings) on 4 vCPUs (AMD EPYC), summing to 2.5 min.", "r²SCAN+U single point, 11 runs (spin-polarised): from 9 s (28 atoms, 24 k-points, light settings) to 1.7 min (56 atoms, 96 k-points) on 16 vCPUs (AMD EPYC), summing to 6.1 min.", "r²SCAN+U search for the lowest filling of the orbitals, 2 runs (14 atoms, 16 k-points, spin-polarised, light settings): 15 s to 2.4 min each on 4 vCPUs (AMD EPYC).", "r²SCAN+U relaxation (14 atoms, 63 k-points, spin-polarised, 6 steps): 17 s on 16 vCPUs (AMD EPYC).", "r²SCAN+U single point with band energies, 3 runs (14 atoms, 384 k-points, spin-polarised): from 19 s (bands at 61 k-points) to 25 s (bands at 121 k-points) on 16 vCPUs (AMD EPYC), summing to 65 s.", "Together these used 2.3 vCPU-hours."]}}